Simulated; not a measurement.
{"formula": "AgCu2SbS4", "space_group": "I-42m", "property": "point defect", "of": {"defect": "interstitial S"}, "method": {"name": "HSE06 supercell at one k-point, with the atoms held where r²SCAN left them after a search in PBEsol, and corrected for its size", "program": "VASP 6.6.1, with our DFT code for the band gap and the permittivities, and pydefect 0.10.1 for the correction", "known_error": "This sort of defect wasn't checked systematically, but donors' levels deeper than 0.1 eV were 0.3 eV from measured ones on average, and anion vacancies' 0.5 eV; those tests had no host whose gap r²SCAN closes."}, "notes": ["Charges from 0 to −2 were calculated, in a supercell of 48 atoms whose images lie 10.3 Å apart. There, at one mean-value k-point, away from Γ, VASP relaxed eleven defect structures with PBEsol, and then, with r²SCAN, the best at each charge that the defect held. A relaxation stops, often at its first step in the second functional, once it is predicted to gain under 4 meV more in the first or 8 meV in the second, and that gain is counted. One that runs out of steps may have up to 50 meV left. The size correction (after Kumagai and Oba) uses a static permittivity of 14.9 to 19.5 by axis, from our DFT code's perturbation theory with r²SCAN. That functional gives this crystal next to no gap, so the permittivity is a rough one, from a coarse k-mesh that avoids the points of high symmetry.", "VASP then ran HSE06 on one of the defect's structures and on the perfect cell, with the atoms held. Those are the states that were stable in r²SCAN or might become so, and the hybrid hasn't tested any other charge. The valence-band top is the perfect cell's highest level, moved by r²SCAN's step from its k-point to the true top, and the gap of 0.7 eV is HSE06's by our DFT code.", "Only its likeliest places were calculated, so a lower one may have been missed. Only the nearest neighbours are listed, so longer bonds may be left out.", "The values leave out spin–orbit coupling.", "The remaining notes are on the crystal's structure and ground state.", "r²SCAN puts Cu's and Ag's filled d levels too high, so such a compound's gap is typically 0.6 to 1.1 eV too narrow, and can close."], "caution": "Some of these results are doubtful; see the notes after them.", "structure": {"cell": {"a": 5.579, "c": 10.71}, "sites": [["Ag", "2a", 0, 0, 0], ["Cu", "4d", 0, 0.5, 0.25], ["Sb", "2b", 0, 0, 0.5], ["S", "8i", 0.2402, 0.2402, 0.3603]], "relaxed_in": "r²SCAN", "starting_structure": "a calculated one from the Alexandria database"}, "values": {"host_band_gap_eV": 0.71, "stable_charges": [0], "further_charges_may_be_stable": true, "transition_levels": []}, "ground_state": {"method": "r²SCAN", "program": "our DFT code", "energy_above_hull_meV_per_atom": 18, "magnetic_order": "none"}, "notes_on_the_results": {"notes": ["The defect is neutral at every Fermi level, with no level found in the gap. No positive state was found to be stable in the gap. No negative state was found to be stable in the gap.", "Counting from the valence-band top, the study from r²SCAN's energies, in the same gap, has no level in the gap.", "At a charge of 0, it has 1 S at 2.20 Å, 1 Cu at 2.23 Å and 1 Sb at 2.52 Å, and one S atom has moved 1.2 Å away from it.", "At a charge of 0, HSE06 leaves a force of 0.8 eV/Å, net of any in the perfect cell, on an atom, so that state might gain up to some tenths of an eV by relaxing.", "No run was made at a positive charge, since the search stops where PBEsol shows no level of the defect's own for more holes, so such a state isn't ruled out.", "In r²SCAN the crystal's bands meet or nearly do, so its step to the valence-band top is rough."]}, "run_times": {"this_property": ["Our DFT code, r²SCAN single point (8 atoms, 75 k-points): 9 s on 4 vCPUs (AMD EPYC).", "Our DFT code, HSE06 single point with band energies, 2 runs (8 atoms, 5×5×5 k-mesh): 37 s (bands at 2 k-points) and 1.8 min (bands at 3 k-points) on 16 vCPUs (AMD EPYC).", "Our DFT code, HSE06 single point (8 atoms, 5×5×5 k-mesh): 39 s on 16 vCPUs (AMD EPYC).", "Our DFT code, r²SCAN single point with band energies (8 atoms, 147 k-points, bands at 4 k-points): 6 s on 4 vCPUs (AMD EPYC 9R45).", "Our DFT code, r²SCAN DFPT permittivity and Born charges with their ground state (8 atoms, 75 k-points): 9.4 min on 4 vCPUs (Intel Xeon 6975P-C).", "Our DFT code, r²SCAN DFPT Γ-point phonons with their ground state (8 atoms, 75 k-points): 47 min on 4 vCPUs (Intel Xeon Platinum 8259CL).", "pydefect, finite-size charge corrections, 8 runs: 2 to 3 s each on 4 vCPUs, summing to 18 s.", "Its runs, timed or not, include those on the perfect crystal, and the semilocal search for the defect's structures."]}}